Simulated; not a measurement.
{"formula": "Ac2MnSnS6", "space_group": "P2_1/c", "property": "magnetic ordering temperature, exchange couplings and magnons", "method": {"name": "r²SCAN linear response, with a classical Monte Carlo", "program": "The DFT code and UppASD 6.0.2", "known_error": "On insulators it came within a fifth of the measured ordering temperature for 10 of 16 in our first test, but within a quarter for only 3 of 11 in a second, where it gave 0.5 to 5 times the measured one."}, "notes": ["The spins are turned slightly, with all the electrons free to relax, and the energy is mapped on E = −Σ J e·e over pairs of unit vectors, so a positive J favours parallel spins.", "The magnons are from linear spin-wave theory without anisotropy.", "The response is on a k-mesh of 54 points, with 212 empty bands and a smearing of 0.05 eV.", "The Curie–Weiss temperature is much rougher than an ordering temperature, and can have the wrong sign where couplings compete.", "A coupling's neighbours are the number of such pairs that an atom of its first site has, on average.", "With the same couplings, quantum spins S would have mean-field and Curie–Weiss temperatures (S + 1)/S times as large as these classical ones.", "For Cr, Mn, Fe and Ni, r²SCAN's couplings are about 1.1 to 1.7 times too strong (judging by Alaei et al., arXiv:2504.15764). Classical spins order too low, which partly hides that in the temperature.", "The values leave out spin–orbit coupling.", "The remaining notes are on the crystal's structure and ground state.", "r²SCAN can choose the wrong magnetic order, or give one to a crystal that really has none."], "caution": "Some of these results are doubtful; see the notes after them.", "values": {"neel_temperature_K": 88, "mean_field_temperature_K": 130, "curie_weiss_temperature_K": -226, "model_keeps_the_order": true, "magnon_bandwidth_meV": 20, "fastest_magnon_speed_km_per_s": 15, "slowest_magnon_speed_km_per_s": 5.6, "mean_spins_with_what_they_induce_μB": {"Mn": 4.89}, "chief_couplings": [{"pair": "Mn–Mn", "distance_Å": 6.7, "neighbours": 2, "spins": "parallel", "J_meV": -2.95}, {"pair": "Mn–Mn", "distance_Å": 6.93, "neighbours": 4, "spins": "opposed", "J_meV": -5.61}, {"pair": "Mn–Mn", "distance_Å": 6.95, "neighbours": 4, "spins": "opposed", "J_meV": -5.9}, {"pair": "Mn–Mn", "distance_Å": 7.32, "neighbours": 2, "spins": "parallel", "J_meV": -5.02}, {"pair": "Mn–Mn", "distance_Å": 9.7, "neighbours": 2, "spins": "parallel", "J_meV": 1.24}, {"pair": "Mn–Mn", "distance_Å": 9.92, "neighbours": 4, "spins": "parallel", "J_meV": 0.76}]}, "structure": {"cell": {"a": 6.702, "b": 7.315, "c": 11.77, "beta": 124.5}, "sites": [["Mn", "2a", 0, 0, 0], ["Ac", "4e", 0.2195, 0.0929, 0.7506], ["Sn", "2d", 0.5, 0, 0.5], ["S", "4e", 0.1376, 0.1885, 0.451], ["S", "4e", 0.263, 0.6906, 0.4527], ["S", "4e", 0.3461, 0.0149, 0.2473]], "relaxed_in": "r²SCAN", "starting_structure": "a calculated one from the Alexandria database"}, "ground_state": {"method": "r²SCAN", "program": "dft", "energy_above_hull_meV_per_atom": 2, "magnetic_order": "antiferromagnetic"}, "notes_on_the_results": {"notes": ["In this calculation it is an insulator.", "All of one atom's couplings add up to: Mn +33.7 meV. In such a sum each counts as positive where it favours this order. The model fades them out between 7 and 14 Å, and each sum is of the faded ones, though the chief couplings are given whole. In the model, parallel spins lie 46 meV per spin above this order, with the structure held.", "In the model this order is stable against every small turn, so no spiral, canting or other order lies lower.", "Couplings that oppose this order cancel 32% of those that favour it. The Monte Carlo's figure is sensitive to errors in that share.", "In our tests this response put near neighbours' couplings up to about 4 meV too far in favour of the order that it started from. With couplings as weak as these, that can decide whether the order is stable, and raise its temperature and its magnons' energies and speeds.", "The remaining notes are on the crystal's structure and ground state.", "Without a U, the gap in r²SCAN of a compound with moments on an open d shell can be several times too narrow."]}, "run_times": {"this_property": ["r²SCAN single point (20 atoms, 36 k-points, spin-polarised, light settings): 31 s on 16 vCPUs (Intel Xeon).", "r²SCAN single point with exchange couplings (20 atoms, 54 k-points, spin-polarised): 11 min on 16 vCPUs (Intel Xeon).", "UppASD, classical Heisenberg Monte Carlo temperature scan with the model's ground state and spin waves (2 spins and 52 couplings per cell, supercells of some thousands of spins): 15 s on 16 vCPUs (Intel Xeon).", "Together these used 3.1 vCPU-hours."]}}